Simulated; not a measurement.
{"formula": "AcMg2NbN4", "space_group": "Pmn2_1", "property": "orbital make-up of the electronic states", "method": {"name": "r²SCAN, with Löwdin's projections of the states", "program": "our DFT code", "known_error": "In our tests on 61 crystals, our DFT code and VASP agreed within 0.05 eV on a centre and 1 point on a share nine times in ten, but another choice of orbitals often changes a share by 10 to 60% of itself, and typically moves a centre by 0.1 eV, or by 0.3 for an early metal's d and 0.7 for a metal's p."}, "notes": ["Our DFT code projects the states on free atoms' orbitals, made orthogonal by Löwdin's method, and our own script averages over energy, so counts and shares are approximate.", "A shell's centre is the mean energy of the middle 80% of its filled states, over all its element's atoms, and its marks are the means around their 10% and 90% points. Its count includes its share of the bonds, so a formally empty shell has one too.", "What a shell has below the lowest energy that is counted, as in the 2s bands of N, O and F, is left out, so its count can be short.", "Energies are from the valence-band top, and states are counted down to −12 eV. A shell may have gaps between its marks, so its centre is a mean and needn't be a level. Weight in a distant band can pull a mark far out, and the centre too.", "The shares of the highest filled and the lowest empty state are means over any states that are degenerate with them. Those within 0.3 eV can differ, since a flatter band nearby can outweigh that state.", "The d shell of Ac is wide enough to take in part of the neighbours' states, so its weight in the filled states can be too high.", "The f shell of Ac is empty in the free atom, so its count is mixed in from other states, and its weight in the filled states depends much on the projection.", "r²SCAN puts the empty f levels of Ac too low, so their share of the lowest empty states can be too high.", "The values leave out spin–orbit coupling.", "The remaining notes are on the crystal's structure and ground state.", "The gap in r²SCAN is typically 20 to 30% too narrow, by our tests."], "caution": "Some of these results are doubtful; see the notes after them.", "values": {"filled_shells": {"Ac 6d": {"electrons_per_atom": 1.6, "centre_eV": -2.36, "lower_mark_eV": -7.3, "upper_mark_eV": -0.7}, "Ac 5f": {"electrons_per_atom": 0.5, "centre_eV": -1.92, "lower_mark_eV": -6.1, "upper_mark_eV": -0.5}, "Nb 4d": {"electrons_per_atom": 3.2, "centre_eV": -2.78, "lower_mark_eV": -5.9, "upper_mark_eV": -1.5}, "N 2p": {"electrons_per_atom": 4.3, "centre_eV": -1.76, "lower_mark_eV": -3.5, "upper_mark_eV": -0.4}}, "shares_within_0.3_eV_of_the_valence_band_top_percent": {"N 2p": 86, "Ac 6d": 3, "Ac 5f": 2, "Nb 4d": 2, "the rest": 6}, "shares_within_0.3_eV_of_the_conduction_band_bottom_percent": {"Ac 5f": 10, "Nb 4d": 6, "N 2p": 5, "Ac 6d": 4, "the rest": 76}, "shares_of_the_highest_filled_state_percent": {"N 2p": 86, "Ac 6d": 3, "Nb 4d": 2, "Ac 5f": 2, "the rest": 7}, "shares_of_the_lowest_empty_state_percent": {"Ac 5f": 10, "N 2p": 4, "Nb 4d": 2, "Ac 6d": 2, "the rest": 82}}, "structure": {"cell": {"a": 7.59, "b": 5.842, "c": 5.569}, "sites": [["Mg", "4b", 0.2491, 0.1707, 0], ["Ac", "2a", 0, 0.3106, 0.4873], ["Nb", "2a", 0, 0.7007, 0.0045], ["N", "2a", 0, 0.3643, 0.9628], ["N", "2a", 0, 0.7305, 0.3538], ["N", "4b", 0.2086, 0.8423, 0.8687]], "relaxed_in": "r²SCAN", "starting_structure": "a calculated one from the Alexandria database"}, "ground_state": {"method": "r²SCAN", "program": "our DFT code", "energy_above_hull_meV_per_atom": 2, "magnetic_order": "none"}, "notes_on_the_results": {"notes": ["The rest of the states lies in shells that aren't named, such as most elements' outer s, or in no orbital, as between the atoms. At the conduction-band bottom it is so large that the named shells are a poor description. Most metals' empty p shells aren't projected on, so their neighbours' counts and shares take in part of that weight."]}, "run_times": {"this_property": ["Our DFT code, r²SCAN single point with density of states (16 atoms, 100 k-points, 800-point k-mesh for the density of states): 1.8 min on 16 vCPUs (Intel Xeon)."]}}